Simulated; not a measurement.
{"layers_of": "acac", "formula": "C5H7O2", "series": "Only the coverage changes.", "abbreviations": {"acac": "acetylacetonate, C5H7O2"}, "face": "Ir(100)", "about": "Part of a network of reactions for the thermal atomic layer deposition of Ir on itself. The slab was cut from the crystal at rev-vdW-DF2's lattice (a = 3.859 Å), and is 7.7 Å thick, with its lowest 60% of atoms held. In rev-vdW-DF2 its surface energy is 22% above that of the lowest face that was tried, (111). In rev-vdW-DF2's tests of this slab with Cl, CO and an adatom, a finer k-mesh than the energies' moved an energy of adsorption by up to 0.009 eV (0.5%), a wider cell (where the site was the same) by 0.02 eV (0.9%), and more held layers by 0.06 eV (3.3%), where the percentages are of those energies' mean size. This face is as it was cut. A real clean Ir(100) takes on a denser, nearly hexagonal top layer, which many adsorbates undo, and which wasn't calculated.", "method": "Plane-wave PAW DFT in our DFT code. rev-vdW-DF2 made the structures and vibrations, from starts that learned potentials proposed, and r²SCAN+rVV10, optB88-vdW and RPBE are single points on those structures. optB88-vdW is close kin to rev-vdW-DF2, so their agreement shows little. RPBE has no dispersion, so it binds large fragments too weakly, to the slab and to each other. A star marks what is adsorbed. Energies are electronic, with no zero-point energy unless they say so. PET-MAD ran with D3 dispersion. The slab is Ir80, with its lowest 48 atoms held, in a cell of 1.19 nm² by 27.5 Å, with a dipole correction. Its k-mesh is 2×2 shifted for structures and 3×3 shifted for energies, which are extrapolated from a Gaussian smearing of 0.2 eV. Each energy had a search for lower electronic states. rev-vdW-DF2's also tested for a magnet, and the other methods have spin only where it found one. Each layer is the lowest that was found with every copy whole and touching the slab, and with no atom of the slab over about 1.8 Å from its site. It has to repeat with the cell, so an order that doesn't fit is missed. Copies may not come within bonding distance, of about 1.25 single bonds, except by metal, Si or B atoms, or as bare P. Nothing here tests a layer against breaking up, or against a compound of the film. The cell holds only a few copies, and some counts can't pack evenly in it. So where the binding jumps, and by how much, depends on the cell as well as on the ligand. ", "known_errors": ["Against 9 binding energies of H, O and small molecules on Ru, Rh and Ir, derived from measurements, the mean absolute error was 0.33 eV (29% of the mean size) in rev-vdW-DF2, 0.49 (43%) in r²SCAN+rVV10, 0.33 (29%) in optB88-vdW and 0.29 (25%) in RPBE. In rev-vdW-DF2, all of them were too strong. RPBE's error is mostly that of NH₃ and two alkanes, which it binds too weakly or not at all. In rev-vdW-DF2, 7 differences between them of over 0.2 eV (0.61 on average) were 25% off, and 100% had the right sign. So rev-vdW-DF2 missed our pass mark (0.2 eV and 25%, with differences under 50% off and 85% right in sign). Trends between faces are barely tested. No measured case had a halogen, a precursor or a large ligand, or was on Mo or a compound.", "Against the 7 densest layers seen in vacuum on Ru and Rh, the mean absolute error was 0.10 of a layer (17% of the mean size) in rev-vdW-DF2, 0.14 (23%) in r²SCAN+rVV10, 0.10 (17%) in optB88-vdW and 0.08 (14%) in RPBE. Ours end where one more molecule binds by under 30 kT, partly at assumed temperatures, and Cl's and Br's were 56% and 31% too dense in rev-vdW-DF2, though slow sticking may limit the measured ones. Against 2 measured falls of binding with coverage on Ru, the mean absolute error was 0.18 eV (41% of the mean size) in rev-vdW-DF2, 0.15 (34%) in r²SCAN+rVV10, 0.18 (40%) in optB88-vdW and 0.07 (16%) in RPBE. So rev-vdW-DF2 met our pass mark (20% in the layers, and 0.2 eV and 50% in the falls). No measured case was of a large ligand, or on Mo or a compound.", "For 42 random fragments and faces, a search twice as long from another seed differed by 0.010 eV a copy on average over 216 counts (4% of their mean change with coverage), and 0.24 at worst, where no atom of the slab had moved by over 0.8 Å. Where one had, it was 0.037 eV a copy on average over 69 counts (11% of their mean change with coverage), and 0.23 at worst.", "In 54 random cases with no spin in the narrower cells, VASP's r²SCAN+rVV10 gave the changes in a copy's mean energy with coverage within 0.011 eV of this program's on average (2.4% of their mean size), and 0.05 eV at worst."], "search": "At each count the learned potential PET-MAD began 80 to 112 relaxations, of ordered and random arrangements and of changes to the lowest. Another learned potential also ranked the lowest, with short anneals. DFT relaxed up to 4 of each count, and a lower one may exist.", "reaction": "5 CH4(g) + 2 H2O(g) → acac* + 8.5 H2(g)", "how_to_read": "A further copy's energy is the mean for those added since the row before. Structures have z from the clean slab's highest atom, and leave out H. Distances between copies leave out H.", "clean_face_in_rev-vdW-DF2": {"sides_Å": [[10.91, 0.0], [0.0, 10.91]], "repeats_of_its_smallest_cell": 16, "work_function_eV": 5.81, "highest_atoms_Å": "Ir 1.36 1.36 -1.82; Ir 1.36 4.09 -1.82; Ir 1.36 6.82 -1.82; Ir 1.36 9.55 -1.82; Ir 4.09 1.36 -1.82; Ir 4.09 4.09 -1.82; Ir 4.09 6.82 -1.82; Ir 4.09 9.55 -1.82; Ir 6.82 1.36 -1.82; Ir 6.82 4.09 -1.82; Ir 6.82 6.82 -1.82; Ir 6.82 9.55 -1.82; Ir 9.55 1.36 -1.82; Ir 9.55 4.09 -1.82; Ir 9.55 6.82 -1.82; Ir 9.55 9.55 -1.82; Ir 0.00 0.00 0.00; Ir 0.00 2.73 0.00; Ir 0.00 5.46 0.00; Ir 0.00 8.19 0.00; Ir 2.73 0.00 0.00; Ir 2.73 2.73 0.00; Ir 2.73 5.46 0.00; Ir 2.73 8.19 0.00; Ir 5.46 0.00 0.00; Ir 5.46 2.73 0.00; Ir 5.46 5.46 0.00; Ir 5.46 8.19 0.00; Ir 8.19 0.00 0.00; Ir 8.19 2.73 0.00; Ir 8.18 5.46 0.00; Ir 8.19 8.19 0.00"}, "layers": [{"copies": 1, "per_nm²": 0.8, "each_further_copy_eV": {"rev-vdW-DF2": 3.57, "r²SCAN+rVV10": 3.88, "optB88-vdW": 3.51, "RPBE": 6.08, "range": "2.57 eV, 60% of their mean size (0.37 eV without RPBE)", "signs": "agree"}, "in_rev-vdW-DF2": {"copies_by_their_bonds": {"C to 1 Ir (×2); C to 2 Ir; O to 1 Ir (×2)": 1}, "bonds_to_the_slab_Å": {"C–Ir": "2.16 to 2.37", "O–Ir": "2.00"}, "mean_bader_charge_e": -0.69, "work_function_eV": 5.11, "largest_move_of_a_slab_atom_Å": 0.1, "structure_Å": "C 5.72 7.24 3.06; C 6.28 8.24 2.07; O 7.63 8.19 1.99; C 5.60 9.55 1.99; C 6.28 10.86 2.08; C 5.72 11.86 3.06; O 7.63 10.91 1.99"}}, {"copies": 2, "per_nm²": 1.7, "each_further_copy_eV": {"rev-vdW-DF2": 3.3, "r²SCAN+rVV10": 3.6, "optB88-vdW": 3.22, "RPBE": 6.0, "range": "2.78 eV, 69% of their mean size (0.38 eV without RPBE)", "signs": "agree"}, "mean_of_all_copies_eV": {"rev-vdW-DF2": 3.43, "r²SCAN+rVV10": 3.74, "optB88-vdW": 3.37, "RPBE": 6.04}, "in_rev-vdW-DF2": {"copies_by_their_bonds": {"C to 1 Ir (×2); C to 2 Ir; O to 1 Ir (×2)": 2}, "bonds_to_the_slab_Å": {"C–Ir": "2.16 to 2.38", "O–Ir": "2.01"}, "to_the_nearest_other_copy_Å": "3.67", "mean_bader_charge_e": -0.73, "work_function_eV": 4.67, "largest_move_of_a_slab_atom_Å": 0.1, "structure_Å": "C 0.25 6.41 3.04; C 0.84 5.41 2.07; O 2.19 5.45 2.00; C 0.15 4.09 1.98; C 0.84 2.78 2.07; C 0.25 1.78 3.05; O 2.19 2.74 2.00; C 5.71 6.41 3.04; C 6.29 5.41 2.07; O 7.65 5.45 2.00; C 5.61 4.09 1.98; C 6.29 2.78 2.07; C 5.71 1.78 3.05; O 7.65 2.74 2.00"}}, {"copies": 3, "per_nm²": 2.5, "each_further_copy_eV": {"rev-vdW-DF2": 4.89, "r²SCAN+rVV10": 5.28, "optB88-vdW": 4.7, "RPBE": 7.7, "range": "3.00 eV, 53% of their mean size (0.58 eV without RPBE)", "signs": "agree"}, "mean_of_all_copies_eV": {"rev-vdW-DF2": 3.92, "r²SCAN+rVV10": 4.25, "optB88-vdW": 3.81, "RPBE": 6.59}, "in_rev-vdW-DF2": {"copies_by_their_bonds": {"C to 1 Ir (×2); O to 1 Ir; O to 2 Ir": 2, "C to 1 Ir (×2); C to 2 Ir; O to 1 Ir (×2)": 1}, "bonds_to_the_slab_Å": {"C–Ir": "2.08 to 2.44", "O–Ir": "2.00 to 2.23"}, "to_the_nearest_other_copy_Å": "2.86 to 3.03", "mean_bader_charge_e": -0.75, "work_function_eV": 3.72, "largest_move_of_a_slab_atom_Å": 0.12, "structure_Å": "C 4.20 5.07 4.23; C 4.23 5.07 2.73; O 3.11 5.18 2.15; C 5.53 5.03 2.02; C 6.27 3.69 1.86; C 6.18 2.69 3.00; O 7.66 4.01 1.63; C 1.21 2.57 4.19; C 1.20 2.39 2.70; O 2.32 2.43 2.13; C -0.11 2.31 2.00; C -0.78 0.92 1.86; C -0.66 -0.01 3.05; O -2.18 1.16 1.62; C 1.87 8.33 3.04; C 2.81 8.98 2.04; O 2.69 10.34 1.99; C 4.18 8.39 1.99; C 5.44 9.14 2.09; C 6.48 8.66 3.08; O 5.43 10.49 1.99"}}, {"copies": 4, "per_nm²": 3.4, "each_further_copy_eV": {"rev-vdW-DF2": 5.17, "r²SCAN+rVV10": 5.61, "optB88-vdW": 4.9, "RPBE": 8.09, "range": "3.19 eV, 54% of their mean size (0.71 eV without RPBE)", "signs": "agree"}, "mean_of_all_copies_eV": {"rev-vdW-DF2": 4.23, "r²SCAN+rVV10": 4.59, "optB88-vdW": 4.08, "RPBE": 6.97}, "in_rev-vdW-DF2": {"copies_by_their_bonds": {"C to 1 Ir (×2); O to 1 Ir; O to 2 Ir": 2, "C to 1 Ir (×2); O to 1 Ir (×2)": 1, "C to 1 Ir (×2); O to 2 Ir": 1}, "bonds_to_the_slab_Å": {"C–Ir": "2.07 to 2.19", "O–Ir": "2.01 to 2.27"}, "to_the_nearest_other_copy_Å": "2.82 to 3.04", "mean_bader_charge_e": -0.71, "work_function_eV": 3.59, "largest_move_of_a_slab_atom_Å": 0.3, "structure_Å": "C 4.30 5.05 4.22; C 4.27 5.08 2.71; O 3.15 5.22 2.16; C 5.55 5.04 1.98; C 6.28 3.70 1.86; C 6.22 2.74 3.04; O 7.66 4.01 1.61; C 1.40 1.71 4.14; C 1.31 2.05 2.68; O 2.39 2.40 2.14; C 0.00 2.05 1.98; C -0.81 0.76 1.87; C -0.80 -0.22 3.02; O -2.19 1.12 1.63; C 2.36 8.32 3.09; C 3.15 8.96 1.97; O 2.91 10.32 1.96; C 4.68 8.58 2.03; C 5.44 9.65 2.69; C 5.81 9.56 4.14; O 5.69 10.74 2.11; C 11.71 5.13 4.26; C 10.51 5.00 3.35; O 9.60 4.22 3.65; C 10.49 5.93 2.18; C 9.17 6.62 1.95; C 8.25 6.77 3.15; O 9.47 7.96 1.53"}}, {"copies": 5, "per_nm²": 4.2, "each_further_copy_eV": {"rev-vdW-DF2": 7.26, "r²SCAN+rVV10": 7.9, "optB88-vdW": 6.63, "RPBE": 8.9, "range": "2.27 eV, 30% of their mean size (1.27 eV without RPBE)", "signs": "agree"}, "mean_of_all_copies_eV": {"rev-vdW-DF2": 4.84, "r²SCAN+rVV10": 5.25, "optB88-vdW": 4.59, "RPBE": 7.35}, "in_rev-vdW-DF2": {"copies_by_their_bonds": {"O to 2 Ir": 2, "C to 1 Ir (×2); O to 1 Ir (×2)": 1, "C to 1 Ir; O to 1 Ir (×2)": 1, "C to 1 Ir; O to 1 Ir": 1}, "bonds_to_the_slab_Å": {"C–Ir": "2.12 to 2.14", "O–Ir": "2.07 to 2.28"}, "to_the_nearest_other_copy_Å": "2.60 to 3.07", "mean_bader_charge_e": -0.45, "work_function_eV": 4.43, "largest_move_of_a_slab_atom_Å": 0.13, "structure_Å": "C 9.47 2.77 6.16; C 10.63 2.87 5.20; O 11.77 3.05 5.67; C 10.49 2.75 3.77; C 9.35 2.69 3.00; C 7.94 2.71 3.50; O 9.48 2.66 1.67; C 1.47 11.20 4.23; C 1.45 10.93 2.75; O 2.56 11.04 2.15; C 0.24 10.42 2.09; C 0.25 8.88 2.09; C 1.27 8.16 2.95; O -0.94 8.28 1.96; C 7.33 10.48 4.26; C 7.08 10.64 2.79; O 8.09 10.86 2.09; C 5.70 10.56 2.18; C 5.03 9.34 2.75; C 4.55 9.27 4.17; O 4.87 8.31 2.06; C 4.04 4.01 6.10; C 4.81 2.94 5.36; O 5.64 2.25 5.98; C 4.62 2.67 3.95; C 3.80 3.19 2.98; C 2.78 4.25 3.13; O 3.95 2.67 1.74; C 6.03 5.69 3.25; C 7.29 6.45 2.90; O 7.44 7.60 3.30; C 8.36 5.70 2.18; C 9.71 5.83 2.76; C 9.88 6.14 4.22; O 10.75 5.50 2.12"}}, {"copies": 6, "per_nm²": 5.0, "each_further_copy_eV": {"rev-vdW-DF2": 6.51, "r²SCAN+rVV10": 7.13, "optB88-vdW": 6.14, "RPBE": 9.35, "range": "3.21 eV, 44% of their mean size (0.99 eV without RPBE)", "signs": "agree"}, "mean_of_all_copies_eV": {"rev-vdW-DF2": 5.12, "r²SCAN+rVV10": 5.57, "optB88-vdW": 4.85, "RPBE": 7.69}, "in_rev-vdW-DF2": {"copies_by_their_bonds": {"O to 1 Ir": 3, "C to 1 Ir; O to 1 Ir (×2)": 2, "C to 1 Ir; O to 1 Ir": 1}, "bonds_to_the_slab_Å": {"C–Ir": "2.12 to 2.13", "O–Ir": "2.06 to 2.13"}, "to_the_nearest_other_copy_Å": "2.62 to 2.92", "mean_bader_charge_e": -0.39, "work_function_eV": 4.92, "largest_move_of_a_slab_atom_Å": 0.11, "structure_Å": "C 8.05 2.99 6.38; C 9.28 2.47 5.64; O 10.25 2.07 6.31; C 9.40 2.48 4.20; C 8.51 2.71 3.18; C 7.04 2.87 3.34; O 9.01 2.75 1.96; C 1.47 11.08 4.32; C 1.44 11.00 2.82; O 2.52 11.04 2.19; C 0.13 10.68 2.20; C -0.16 9.29 2.81; C 0.97 8.30 2.92; O -1.21 9.07 3.41; C 7.14 10.75 4.28; C 6.97 10.80 2.79; O 7.99 10.96 2.10; C 5.59 10.69 2.17; C 4.97 9.44 2.73; C 4.37 9.39 4.11; O 4.97 8.37 2.08; C 4.47 5.82 6.89; C 3.88 5.97 5.50; O 2.74 6.46 5.37; C 4.76 5.56 4.42; C 4.51 5.66 3.06; C 3.17 6.03 2.57; O 5.47 5.42 2.20; C 2.74 2.87 6.44; C 3.90 2.32 5.64; O 4.86 1.78 6.24; C 3.97 2.37 4.19; C 3.10 2.76 3.20; C 1.68 3.15 3.40; O 3.57 2.76 1.97; C 7.45 7.13 4.17; C 7.87 7.04 2.75; O 7.71 8.06 2.05; C 8.48 5.79 2.17; C 9.84 5.58 2.79; C 10.11 5.73 4.25; O 10.83 5.32 2.07"}}], "denser_layers": "With 7 copies PET-MAD's relaxations left no such layer: two copies came within bonding distance (26 starts); a copy rose out of contact with the slab (5 starts); a copy broke up (1 start). DFT didn't try that count. So the last row is where the search ended, and a real layer may saturate before or after it.", "unevenness": "In rev-vdW-DF2 these counts lie above patches of a thinner and a denser layer: 5 (0.38 eV a cell). Either the copies gather into islands, or the cell or the search missed a lower arrangement.", "lower_structures": ["In rev-vdW-DF2, with 5 in the cell, a start in which a copy broke up ended 0.87 eV a cell lower, so that layer is at best metastable."], "whether_the_methods_agree_on_further_copies": {"margin_eV": 0.05, "on_each_member's_sign": {"agree": 6, "disagree": 0}, "on_each_pair's_order": {"agree": 14, "disagree": 1}}, "run_times": ["a search for a fragment's layers with the learned potential PET-MAD (192 atoms): 8,289 s on 16 vCPUs (Intel Xeon).", "anneals by molecular dynamics, and relaxations with a learned potential, and not DFT, 6 runs (94 to 164 atoms): 119 to 165 s each on one shared H100.", "relaxations with a learned potential, and not DFT, 6 runs (94 to 164 atoms): 1 to 3 s each on one shared H100.", "rev-vdW-DF2 relaxation of a slab in our DFT code, 25 runs (80 to 164 atoms): 58 to 808 s each on 16 vCPUs (AMD EPYC, Intel Xeon).", "rev-vdW-DF2 single point on a slab in our DFT code, with a search for lower electronic states, 8 runs (80 to 164 atoms): 70 to 935 s each on 16 vCPUs (AMD EPYC, Intel Xeon).", "r²SCAN+rVV10 single point on a slab in our DFT code, with a search for lower electronic states, 7 runs (80 to 164 atoms): 238 to 737 s each on 16 vCPUs (AMD EPYC, Intel Xeon).", "optB88-vdW single point on a slab in our DFT code, with a search for lower electronic states, 7 runs (80 to 164 atoms): 65 to 270 s each on 16 vCPUs (AMD EPYC, Intel Xeon).", "RPBE single point on a slab in our DFT code, with a search for lower electronic states, 7 runs (80 to 164 atoms): 49 to 148 s each on 16 vCPUs (AMD EPYC, Intel Xeon)."]}